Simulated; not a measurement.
{"fragment": "PF3", "formula": "PF3", "face": "Rh(111)", "about": "Part of a network of reactions for the thermal atomic layer deposition of Rh on itself. The slab was cut from the crystal at rev-vdW-DF2's lattice (a = 3.811 Å), and is 6.6 Å thick, with its lowest 50% of atoms held. In rev-vdW-DF2's tests of this slab with Cl, CO and an adatom, a finer k-mesh than the energies' moved an energy of adsorption by up to 0.01 eV (0.6%), a wider cell (where the site was the same) by 0.04 eV (2.1%), and more held layers by 0.06 eV (3.0%), where the percentages are of those energies' mean size. The clean slab has no moment in rev-vdW-DF2, but r²SCAN+rVV10 has a magnetic state that is 3 meV an atom lower, which isn't used.", "method": "Plane-wave PAW DFT. rev-vdW-DF2 made the structures and vibrations, from starts that learned potentials proposed, and r²SCAN+rVV10, optB88-vdW and RPBE are single points on those structures. optB88-vdW is close kin to rev-vdW-DF2, so their agreement shows little, and RPBE has no dispersion, so it binds large fragments too weakly. A star marks what is adsorbed. Each fragment is alone in its cell on a clean face, where a film that grows is crowded and rough. Energies are electronic, with no zero-point energy unless they say so. The slab is Rh64, with its lowest 32 atoms held, in a cell of 1.01 nm² by 22.5 Å, with a dipole correction. Its k-mesh is 2×2 shifted for structures and 3×3 shifted for energies, which are extrapolated from a Gaussian smearing of 0.2 eV. Each energy had a search for lower electronic states. rev-vdW-DF2's also tested for a magnet, and the other methods have spin only where it found one. Free molecules and solids were relaxed in rev-vdW-DF2 too, in cells and meshes of their own, and each method has one cutoff for them and the slab. Atoms count as bonded within 1.22 times the sum of their covalent radii plus 0.1 Å, and hollows of different stacking aren't told apart. Wavenumbers are with the slab held still, so by the reduced mass the stretch of a bond to one of its atoms is too low, by up to about half where that atom is much the lighter.", "search": "The learned potential PET-MAD relaxed 112 starts, which were made by docking it at random sites. It then tried 64 changes to the lowest. Another learned potential relaxed 144 more starts. DFT relaxed 5 of the proposed structures.", "known_errors": ["Against 9 binding energies of H, O and small molecules on Ru, Rh and Ir, derived from measurements, the mean absolute error was 0.33 eV (29% of the mean size) in rev-vdW-DF2, 0.49 (43%) in r²SCAN+rVV10, 0.33 (29%) in optB88-vdW and 0.29 (25%) in RPBE. In rev-vdW-DF2, all of them were too strong. RPBE's error is mostly that of NH₃ and two alkanes, which it binds too weakly or not at all. In rev-vdW-DF2, 7 differences between them of over 0.2 eV (0.61 on average) were 25% off, and 100% had the right sign. So rev-vdW-DF2 missed our pass mark (0.2 eV and 25%, with differences under 50% off and 85% right in sign). Trends between faces are barely tested. No measured case had a halogen, a precursor or a large ligand, or was on Mo or a compound.", "A random 75 early fragments were searched again, about three times as hard and from another seed. In rev-vdW-DF2 that found a state over 0.1 eV lower (3% of a mean formation energy) in 6 of them, by at most 0.8 eV. The larger ones among them had had about 50 to 65 starts on PET-MAD, where later ones have 112."], "first_starts_that_became_something_else_on_PET-MAD": {"PF2* + F*": 9}, "adsorption_energy_eV": {"reaction": "PF3(g) → PF3*", "rev-vdW-DF2": -1.81, "r²SCAN+rVV10": -2.28, "optB88-vdW": -1.81, "RPBE": -1.2, "range": "1.08 eV, 61% of their mean size (0.47 eV without RPBE)", "signs": "agree"}, "formation_energy_eV": {"reaction": "3 HF(g) + PH3(g) → PF3* + 3 H2(g)", "rev-vdW-DF2": -3.21, "r²SCAN+rVV10": -3.67, "optB88-vdW": -3.35, "RPBE": -2.21, "range": "1.46 eV, 47% of their mean size (0.46 eV without RPBE)", "signs": "agree"}, "desorption": {"about": "Whole, by detailed balance with an ideal gas, assuming that every collision sticks with no barrier, on 15 sites a nm². It may react sooner. The adsorbate's atoms vibrate harmonically on a rigid slab, with imaginary modes and those under 50 cm⁻¹ raised to that, which understates the entropy of what is loosely bound.", "°C": [200, 300, 400], "rev-vdW-DF2_zero_point_change_on_adsorbing_eV": 0.05, "free_energy_of_adsorption_at_10_Pa_eV": {"rev-vdW-DF2": [-0.54, -0.29, -0.04], "r²SCAN+rVV10": [-1.0, -0.75, -0.5], "optB88-vdW": [-0.53, -0.28, -0.04], "RPBE": [0.08, 0.33, 0.57]}, "log10_rate_constant_per_s": {"rev-vdW-DF2": [-1.8, 1.4, 3.5], "r²SCAN+rVV10": [-6.7, -2.7, 0.1], "optB88-vdW": [-1.8, 1.4, 3.6], "RPBE": [4.7, 6.8, 8.1], "range": [11.4, 9.5, 8.0], "range_without_RPBE": [4.9, 4.1, 3.5]}}, "in_rev-vdW-DF2": {"bonded": "P to 1 Rh", "bonds_to_the_slab_Å": {"P2–Rh(s)": [2.14]}, "own_bonds_Å": {"F1–P2": 1.58, "P2–F3": 1.58, "P2–F4": 1.58}, "bader_charge_e": 0.08, "bader_charges_e": {"F1": -0.8, "P2": 2.47, "F3": -0.8, "F4": -0.8}, "work_function_eV": {"clean": 5.43, "with_it": 5.52}, "d_band_centre_of_the_bonded_atoms_when_clean_eV": -1.77, "largest_move_of_a_slab_atom_Å": 0.17, "wavenumbers_cm-1": "19 35 36 183 184 208 347 348 495 818 821 822", "poses_and_their_eV_above_it_on_the_structures_mesh": [["P to 1 Rh", 0.0], ["P to 3 Rh", 0.29]], "structure_Å": "F1 0.00 0.00 3.09; P2 0.55 1.26 2.31; F3 1.91 1.42 3.10; F4 -0.28 2.36 3.09; Rh(s) 0.56 1.25 0.17"}, "run_times": ["a search for a fragment's poses with the learned potential PET-MAD (68 atoms): 585 s on 16 vCPUs (AMD EPYC).", "relaxations with a learned potential, and not DFT (68 atoms): 8 s on one shared H100.", "rev-vdW-DF2 relaxation of a slab, 6 runs (64 to 68 atoms): 27 to 259 s each on 16 vCPUs (AMD EPYC).", "rev-vdW-DF2 single point on a slab, with a search for lower electronic states, 3 runs (64 to 68 atoms): 21 to 359 s each on 16 vCPUs (AMD EPYC).", "r²SCAN+rVV10 single point on a slab, with a search for lower electronic states, 2 runs (64 to 68 atoms): 103 to 202 s each on 16 vCPUs (AMD EPYC).", "optB88-vdW single point on a slab, with a search for lower electronic states, 2 runs (64 to 68 atoms): 43 to 69 s each on 16 vCPUs (AMD EPYC).", "RPBE single point on a slab, with a search for lower electronic states, 2 runs (64 to 68 atoms): 26 to 52 s each on 16 vCPUs (AMD EPYC).", "rev-vdW-DF2 force constants of an adsorbate by finite differences in the DFT code (68 atoms): 459 s on 16 vCPUs (AMD EPYC)."]}